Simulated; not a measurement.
{"formula": "Pd3SbTe", "space_group": "Pmc2_1", "property": "relaxed structure and formation energy", "method": {"name": "r²SCAN", "program": "dft", "known_error": "On compounds other than oxides and halides in our tests, it missed measured formation enthalpies by 0.06 eV per atom and volumes by 1.6% on average. Its competing phases and elements may have used any of our builds. Put on one zero, their energies agreed within 0.13 meV per atom in nine of ten, but about one magnetic run in fifty ended in another state."}, "notes": ["A learned potential took the relaxation's first steps, and DFT finished it. No distortion of lower symmetry was looked for, except any that an order of spins or orbitals brings, so the crystal may be unstable against one.", "The values with spin–orbit coupling rest on a further run, with no atom moved. All the others leave it out.", "The hull is built from a list of measured and predicted phases of these elements, in the same method. Most of those were relaxed by a learned potential and then loosely by DFT, which in a few left the potential's cell as it was.", "In our tests the cohesive energies of 22 transition metals missed by 0.4 eV per atom on average, and a compound carries its elements' errors in proportion.", "The states at the Fermi level are averaged over about 0.1 eV.", "A label such as Pd1 counts that element's sites, in the structure's order.", "The formation energy is relative to fcc Pd (ferromagnetic in r²SCAN, unlike the real metal; the moments lower that metal by about 10 meV per Pd atom), rhombohedral Sb and trigonal Te.", "Our list of phases has no other structure of this formula, so none was compared."], "structure": {"cell": {"a": 4.29, "b": 7.619, "c": 6.56}, "sites": [["Pd", "2a", 0, 0.0677, 0], ["Pd", "2a", 0, 0.2993, 0.3803], ["Pd", "2b", 0.5, 0.1894, 0.6498], ["Sb", "2b", 0.5, 0.1419, 0.2437], ["Te", "2a", 0, 0.3632, 0.7772]], "relaxed_in": "r²SCAN", "before_relaxation": {"source": "a calculated one from the Alexandria database", "space_group": "Pmc2_1", "cell": {"a": 4.356, "b": 7.729, "c": 6.46}, "sites": [["Pd", "2a", 0, 0.0642, 0], ["Pd", "2a", 0, 0.2993, 0.3803], ["Pd", "2b", 0.5, 0.1913, 0.6608], ["Sb", "2b", 0.5, 0.142, 0.2442], ["Te", "2a", 0, 0.3634, 0.7845]]}}, "values": {"formation_energy_eV_per_atom": -0.331, "energy_above_hull_meV_per_atom": 88, "cohesive_energy_eV_per_atom": 3.75, "band_gap_eV": 0.0, "states_at_fermi_level_per_eV_per_atom": 0.57, "unenhanced_sommerfeld_coefficient_mJ_per_K2_per_mol_of_atoms": 1.34, "density_g_per_cm3": 8.81, "volume_Å3_per_atom": 21.44, "magnetic_order": "none", "formation_energy_with_spin_orbit_eV_per_atom": -0.322, "band_gap_with_spin_orbit_eV": 0.0, "states_at_fermi_level_with_spin_orbit_per_eV_per_atom": 0.57, "dimensions_of_bonding": 3, "is_polar": true, "nearest_neighbours_Å": {"Pd–Sb": 2.6, "Pd–Te": 2.65}, "neighbours": {"Pd1": "1 Te at 2.68 Å, 4 Sb (2 at 2.73 and 2 at 3.16 Å) and 6 Pd at 2.90 to 3.28 Å", "Pd2": "2 Sb at 2.62 Å, 2 Te at 2.65 and 2.66 Å and 4 Pd (3 at 2.90 and 1 at 3.06 Å)", "Pd3": "2 Sb at 2.60 and 2.69 Å, 2 Te at 2.66 Å and 6 Pd (2 at 2.90, 2 at 3.07 and 2 at 3.28 Å)", "Sb": "8 Pd (6 at 2.60 to 2.73 and 2 at 3.16 Å)", "Te": "5 Pd (1 at 2.65, 3 at 2.66 and 1 at 2.68 Å)"}, "shortest_distances_of_other_pairs_Å": {"Sb–Sb": 3.93}, "lowest_mixture_of_other_formulas": [{"formula": "Pd2Sb", "space_group": "Cmc2_1", "share_of_atoms": 0.5, "formation_energy_eV_per_atom": -0.446, "structure_is_from": "the Materials Project"}, {"formula": "Pd3Te2", "space_group": "R32", "share_of_atoms": 0.333, "formation_energy_eV_per_atom": -0.398, "structure_is_from": "OQMD"}, {"formula": "Pd2SbTe2", "space_group": "P6_3/mmc", "share_of_atoms": 0.167, "formation_energy_eV_per_atom": -0.38, "structure_is_by_analogy": true}], "energy_above_that_mixture_meV_per_atom": 88}, "notes_on_the_results": {"notes": ["No lower state came from starting with parallel spins."]}, "run_times": {"relaxation_and_ground_state": ["The learned potential PET-MAD, first guess at the structure, which DFT may not use (10 atoms): 15 s on 4 vCPUs (AMD EPYC).", "r²SCAN single point, 5 runs (10 atoms): from 25 s (144 k-points, light settings) to 79 s (420 k-points) on 4 vCPUs (Intel Xeon), summing to 4.0 min.", "r²SCAN relaxation, 2 runs (10 atoms): 27 s (200 k-points, 6 steps) and 52 s (420 k-points, 5 steps) on 16 vCPUs (Intel Xeon).", "r²SCAN single point with band energies (10 atoms, 224 k-points, bands at 198 k-points): 34 s on 16 vCPUs (Intel Xeon).", "r²SCAN single point with density of states (10 atoms, 108 k-points, 864-point k-mesh for the density of states): 21 s on 16 vCPUs (Intel Xeon).", "r²SCAN+SOC single point with density of states (10 atoms, 108 k-points, 864-point k-mesh for the density of states): 1.8 min on 16 vCPUs (Intel Xeon).", "Together these used 81 vCPU-minutes."]}}